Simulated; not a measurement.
{"formula": "CaAl4O7", "space_group": "C2/c", "property": "relaxed structure and ground state", "method": {"name": "PBEsol", "program": "dft", "in_general": "The crystal is relaxed with density functional theory in a plane-wave PAW code, using PBEsol, a GGA functional, with spin. DFT starts from a learned potential's guess (PET-MAD or PET-OMat) where that lies near the starting structure, and from the starting structure too where the guess goes far. A few collinear magnetic orders are tried wherever a moment survives, and the relaxation keeps the starting symmetry unless such an order lowers it. All this is at 0 K, for perfectly ordered crystals, without zero-point energy, spin–orbit coupling, a Hubbard U or long-range dispersion forces."}, "structure": {"cell": {"a": 12.89, "b": 8.903, "c": 5.439, "beta": 106.96}, "sites": [["Ca", "4e", 0, 0.1911, 0.25], ["Al", "8f", 0.1191, 0.4406, 0.7352], ["Al", "8f", 0.1631, 0.0863, 0.806], ["O", "4e", 0, 0.4658, 0.25], ["O", "8f", 0.1145, 0.0542, 0.071], ["O", "8f", 0.1175, 0.2538, 0.6451], ["O", "8f", 0.1927, 0.4434, 0.075]], "relaxed_in": "PBEsol", "starting_structure": "a measured one from the Crystallography Open Database", "before_relaxation": {"space_group": "C2/c", "cell": {"a": 12.886, "b": 8.883, "c": 5.442, "beta": 106.9}, "sites": [["Ca", "4e", 0, 0.1894, 0.25], ["Al", "8f", 0.1212, 0.4414, 0.7419], ["Al", "8f", 0.163, 0.0854, 0.8076], ["O", "4e", 0, 0.4714, 0.25], ["O", "8f", 0.1155, 0.0514, 0.0653], ["O", "8f", 0.1183, 0.2535, 0.6483], ["O", "8f", 0.1952, 0.443, 0.0829]]}}, "values": {"volume_Å3_per_atom": 12.44, "density_g_per_cm3": 2.89, "formation_energy_eV_per_atom": -3.075, "band_gap_eV": 4.1, "least_direct_gap_eV": 4.1, "magnetic_order": "none"}, "measured": ["Measured at 295 K: a = 12.886 Å, b = 8.883 Å, c = 5.442 Å and β = 106.90° (Personal communication to COD, 2012; COD 3500014). The relaxed volume is 0.2% larger. In the measured cell, the relaxed fractional coordinates put every atom within 0.05 Å of its measured place."], "notes_on_the_results": {"notes": ["Relaxed CaAl₄O₇: space group C2/c, 24 atoms in the primitive cell, 12.44 Å³ per atom, 2.89 g/cm³", "Neighbours: Ca has 7 O (5 at 2.31 to 2.45 and 2 at 2.91 Å). Al1 and Al2 have 4 O at 1.73 to 1.81 Å [AlO₄ tetrahedron, angles 99 to 122°]. O1 and O3 have 2 Al at 1.73 to 1.77 Å (124 to 135° apart) and 1 Ca at 2.31 to 2.45 Å. O2 has 2 Al at 1.75 and 1.77 Å (125° apart) and 2 Ca at 2.33 and 2.91 Å. O4 has 3 Al (1 at 1.79, 1 at 1.80 and 1 at 1.81 Å). The shortest Al–Al distance is 2.92 Å and Ca–Al 3.20 Å.", "Formation energy: −3.075 eV per atom, from fcc Ca (space group Fm-3m), fcc Al (space group Fm-3m) and O₂ molecules.", "Magnetism: no moments survive from a start with parallel spins.", "Band gap (PBEsol): 4.10 eV, direct, at Γ."]}, "run_times": {"this_calculation": ["PBEsol single point, 2 runs (24 atoms): 14 s (36 k-points, spin-polarised) and 14 s (135 k-points) on 4 vCPUs (AMD EPYC).", "PBEsol relaxation (24 atoms, 36 k-points, 5 steps): 5 s on 16 vCPUs (AMD EPYC).", "PBEsol single point with band energies (24 atoms, 36 k-points, bands at 78 k-points): 8 s on 16 vCPUs (AMD EPYC).", "PBEsol single point with band energies (24 atoms, 36 k-points, bands at 5 k-points): 7 s on 4 vCPUs (AMD EPYC).", "Together these used 5.8 vCPU-minutes."]}}